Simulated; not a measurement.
{"formula": "Np3Se5", "space_group": "Pnma", "property": "refractive index and optical absorption", "method": {"name": "r²SCAN by independent particles, moved to HSE06's gap, without excitons, local fields, phonons or spin–orbit coupling", "program": "dft", "known_error": "We have no test on magnets, and in our tests on 54 other crystals with direct gaps over 1.2 eV, it missed the refractive index measured below the gap by 3% on average."}, "notes": ["Spin–orbit coupling, which is left out, splits a partly filled f shell, and may change the gap and this spectrum markedly.", "The onsets share the error of HSE06's gap. We have no test on such magnets, and in our tests on four magnetic dioxides of actinides HSE06 missed the measured gap by 0.3 eV on average.", "The remaining notes are on the crystal's structure and ground state.", "A partly filled 5f shell has several states in r²SCAN, and a calculation can end in one that is up to 0.1 eV per atom above the lowest, with another gap and another ranking of the magnetic orders.", "The ground state's moments on neptunium are the spins alone, without the orbital moments that spin–orbit coupling brings. The real moments on neptunium, and their order, may be quite different, or they may vanish.", "r²SCAN puts the filled 5f levels of neptunium too high and the empty ones too low, so the real gap may be much wider than r²SCAN's.", "The ground state's band edges weren't searched for again with spin–orbit coupling, so its gap with that may be too wide. The ground state's two gaps alone don't show whether spin–orbit coupling has inverted the bands.", "With spin–orbit coupling a gap in r²SCAN is usually too narrow, unless the bands are inverted, so it needn't be nearer the real one than the gap without.", "r²SCAN can choose the wrong magnetic order, or give one to a crystal that really has none."], "caution": "Some of these results are doubtful; see the notes after them.", "values": {"refractive_index_at_long_wavelengths": 3.18, "electronic_permittivity": 10.1, "refractive_index_at_589_nm": 3.17, "refractive_index_at_589_nm_by_polarisation": {"along a": 3.04, "along b": 3.23, "along c": 3.24}, "birefringence_at_long_wavelengths": 0.125, "birefringence_at_589_nm": 0.194, "abbe_number": null, "onset_of_direct_absorption_at_1_per_μm_eV": 1.16, "onset_above_band_gap_eV": 0.07, "onset_of_direct_absorption_at_10_per_μm_eV": 1.54, "direct_absorption_at_589_nm_per_μm": 19, "efficiency_of_an_ideal_solar_cell_0.5_μm_thick_by_direct_absorption_percent": 30.1}, "structure": {"cell": {"a": 12.426, "b": 8.423, "c": 7.857}, "sites": [["Np", "4c", 0.0048, 0.25, 0.0617], ["Np", "8d", 0.1768, 0.4982, 0.5221], ["Se", "4c", 0.0009, 0.25, 0.4564], ["Se", "4c", 0.1868, 0.25, 0.8331], ["Se", "4c", 0.2874, 0.25, 0.3068], ["Se", "8d", 0.0971, 0.5388, 0.1671]], "relaxed_in": "r²SCAN", "starting_structure": "a measured one from the Crystallography Open Database"}, "ground_state": {"method": "r²SCAN", "program": "dft", "energy_above_hull_meV_per_atom": 0, "magnetic_order": "ferromagnetic"}, "notes_on_the_results": {"notes": ["Every transition is moved up by 0.70 eV, which makes the least direct gap 1.09 eV, as in HSE06. That is also its band gap.", "The transition across r²SCAN's least direct gap, at Γ, is forbidden or nearly so: its Kane energy 2|p|²/m is under 0.01 eV. The first transition at that point whose mean Kane energy is 1 eV or more lies 2.27 eV higher.", "Some polarisation reaches 1 per μm at 1.13 eV, and at 1.37 eV all of them do, a spread of 0.24 eV. By axis, it is first reached at 1.35 eV along a, 1.13 eV along b and 1.37 eV along c.", "Up to 8 eV, the mean ε₂, smoothed by 0.1 eV, has peaks of 5.4 at 1.8 eV and 9.5 at 6.9 eV.", "Light of 589 nm lies above the direct gap, so the index there is the real part of a complex one, which we haven't tested and which can change fast with the wavelength. The mean index doesn't rise from 656 nm to 486, where it is 3.32 and 3.23, so it has no Abbe number.", "Sunlight (AM1.5G) offers 44.4 mA/cm² above the band gap of 1.09 eV, of which a film 500 nm thick on a mirror, with no reflection at its front, absorbs 41.1. With only the radiative loss of a perfect absorber with that gap, a film's efficiency would be 30.1%. That is as uncertain as the absorption near the edge.", "The shift exceeds the gap that it corrects, so the strength of the absorption near the edge is uncertain. Where that absorption is strong, the index is uncertain too, even at long wavelengths. In a magnet one shift for all transitions is crude, and those within an ion's own shell, which colour many such crystals, are missing. With Np, spin–orbit coupling could lower the edge by anything from almost nothing to about 1.2 eV, and no value from this spectrum is corrected for that. If p, d or f levels of Np form a band edge, spin–orbit coupling mixes them, which can brighten a weak or forbidden transition, though not one that parity forbids, and can shrink the spread between polarisations. r²SCAN misplaces the f levels of Np, so the transitions from or to them are unreliable."]}, "run_times": {"this_property": ["HSE06 single point with band energies, with its SCF unconverged, 2 runs (32 atoms, 8 k-points, bands at 4 k-points, spin-polarised): 13 min each on 32 vCPUs (Intel Xeon).", "PBEsol+U single point, with its SCF unconverged, 2 runs (32 atoms, 4 k-points, spin-polarised): 8.4 to 13 min each on 4 vCPUs (Intel Xeon).", "PBEsol+U single point (32 atoms, 4 k-points, spin-polarised): 13 min on 16 vCPUs (Intel Xeon).", "PBEsol+U search for the lowest filling of the orbitals, with its SCF unconverged (32 atoms, 4 k-points, spin-polarised, light settings): 6.2 min on 4 vCPUs (Intel Xeon).", "HSE06 single point with band energies (32 atoms, 8 k-points, bands at 4 k-points, spin-polarised): 1.9 h on 32 vCPUs (Intel Xeon).", "r²SCAN single point with independent-particle optics, with its SCF unconverged, 2 runs (32 atoms, 64 k-points, spin-polarised): 21 min (292 empty bands) and 26 min (1 k-point for the optics, 184 empty bands) on 16 vCPUs (Intel Xeon).", "r²SCAN single point with independent-particle optics, 2 runs (32 atoms, 64 k-points, spin-polarised): 27 min (1 k-point for the optics, 184 empty bands) and 2.4 h (292 empty bands, k·p interpolation between the k-points) on 32 vCPUs (Intel Xeon).", "Together these used 184 vCPU-hours."]}}